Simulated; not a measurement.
{"formula": "TlCeAgS3", "space_group": "Cmcm", "property": "relaxed structure and formation energy", "method": {"name": "r²SCAN+rVV10", "program": "our DFT code", "known_error": "On compounds with a large volume per atom in our tests, it missed measured formation enthalpies by 0.06 eV per atom and volumes by 1.7% on average. Its competing phases and elements may have used any of our builds. Put on one zero, their energies agreed within 0.13 meV per atom in nine of ten, but about one magnetic run in fifty ended in another state."}, "notes": ["A learned potential took the relaxation's first steps, and DFT finished it. No distortion of lower symmetry was looked for, except any that an order of spins or orbitals brings, so the crystal may be unstable against one.", "The values with spin–orbit coupling rest on a further run, with no atom moved. All the others leave it out. In our tests on six compounds, our DFT code and VASP differed by 0.01 eV per atom on average in the coupling's effect on the formation energy.", "The hull is built from a list of measured and predicted phases of these elements, in the same method. Most of those were relaxed by a learned potential and then loosely by DFT, which in a few left the potential's cell as it was.", "In our tests the cohesive energies of 22 transition metals missed by 0.4 eV per atom on average, and a compound carries its elements' errors in proportion.", "Without spin–orbit coupling, which lowers free atoms of Tl, Pb, Bi and Po, the cohesive energy is too high.", "A label such as S1 counts that element's sites, in the structure's order.", "The formation energy is relative to hcp Tl, fcc Ag, fcc Ce and orthorhombic S₈.", "Our list of phases has no other structure of this formula, so none was compared.", "r²SCAN leaves the 4f electron of trivalent Ce at the Fermi level, which can make an insulator a metal. A partly filled 4f shell has several states in r²SCAN, and a calculation can end in one that is up to 0.1 eV per atom above the lowest.", "r²SCAN+rVV10 puts Cu's and Ag's filled d levels too high, so such a compound's gap is typically 0.6 to 1.1 eV too narrow, and can close.", "With spin–orbit coupling a gap in r²SCAN+rVV10 is usually too narrow, so it needn't be nearer the real one than the gap without."], "caution": "Some of these results are doubtful; see the notes after them.", "values": {"formation_energy_eV_per_atom": -1.203, "energy_above_hull_meV_per_atom": 0, "cohesive_energy_eV_per_atom": 4.39, "band_gap_eV": 0.72, "gap_is_direct": true, "least_direct_gap_eV": 0.72, "density_g_per_cm3": 6.21, "volume_Å3_per_atom": 24.46, "magnetic_order": "none", "formation_energy_with_spin_orbit_eV_per_atom": -1.178, "band_gap_with_spin_orbit_eV": 0.61, "least_direct_gap_with_spin_orbit_eV": 0.63, "dimensions_of_bonding": 3, "is_polar": false, "nearest_neighbours_Å": {"Ag–S": 2.47, "Ce–S": 2.74, "Tl–S": 3.12}, "neighbours": {"Tl": "8 S (2 at 3.12, 2 at 3.34 and 4 at 3.55 Å) and 2 Ag at 3.47 Å", "Ag": "4 S (2 at 2.47 and 2 at 2.60 Å), 4 Ce at 3.45 Å and 2 Tl at 3.47 Å [AgS₄ tetrahedron, angles 104 to 133°]", "Ce": "6 S (4 at 2.74 and 2 at 2.77 Å) and 4 Ag at 3.45 Å [CeS₆ octahedron, angles 83 to 97°]", "S1": "2 Ag at 2.60 Å, 2 Ce at 2.77 Å and 2 Tl at 3.12 Å", "S2": "1 Ag at 2.47 Å, 2 Ce at 2.74 Å and 3 Tl (1 at 3.34 and 2 at 3.55 Å)"}, "lowest_mixture_of_other_formulas": [{"formula": "Tl2CeAg2S4", "space_group": "C2/m", "share_of_atoms": 0.67, "formation_energy_eV_per_atom": -0.9, "structure_is_from": "Alexandria"}, {"formula": "Ce3S5", "space_group": "Pnma", "share_of_atoms": 0.17, "formation_energy_eV_per_atom": -2.321, "structure_is_by_analogy": true}, {"formula": "TlCe2S6", "space_group": "Immm", "share_of_atoms": 0.128, "formation_energy_eV_per_atom": -1.504, "structure_is_by_analogy": true}, {"formula": "TlAg5S3", "space_group": "P-62c", "share_of_atoms": 0.032, "formation_energy_eV_per_atom": -0.176, "structure_is_by_analogy": true}], "energy_above_that_mixture_meV_per_atom": -7}, "structure": {"cell": {"a": 4.116, "b": 13.442, "c": 10.608}, "sites": [["Tl", "4c", 0, 0.2655, 0.25], ["Ag", "4c", 0, 0.5576, 0.25], ["Ce", "4a", 0, 0, 0], ["S", "4c", 0, 0.9399, 0.25], ["S", "8f", 0, 0.3685, 0.5368]], "relaxed_in": "r²SCAN+rVV10", "before_relaxation": {"source": "a guess, made by putting other elements into another crystal's structure, and relaxing or resizing it with learned potentials", "space_group": "Cmcm", "cell": {"a": 4.113, "b": 13.882, "c": 10.6}, "sites": [["Tl", "4c", 0, 0.2657, 0.25], ["Ag", "4c", 0, 0.5523, 0.25], ["Ce", "4a", 0, 0, 0], ["S", "4c", 0, 0.938, 0.25], ["S", "8f", 0, 0.3721, 0.5397]]}}, "notes_on_the_results": {"notes": ["Through its 8 S, Tl shares faces with 2 Tl, edges with 4 Tl, 3 Ag and 6 Ce, and corners with 4 Ag and 4 Ce. Through its 4 S, Ag shares edges with 3 Tl and 4 Ce, and corners with 4 Tl and 2 Ag (Ag–S–Ag 105°). Through its 6 S, Ce shares edges with 6 Tl, 4 Ag and 2 Ce, and corners with 4 Tl and 2 Ce (Ce–S–Ce 146°).", "The relaxed crystal is itself among the listed phases, one built by analogy with a form of TlCeCuS₃.", "No moments survive from a start with parallel spins.", "The band gap is direct, at a point near k = (0, 0.22, 0). The conduction bands are as low at a point near k = (0.44, 1, 0), to within 0.01 eV. Here k is in the reciprocal axes of the conventional cell.", "Its Ce comes out tetravalent, with no moment, which is doubtful in a compound without N, O, F or Cl: in our tests Ce was trivalent in all 30 such compounds that had a gap and a measured structure, though most of their formulas ask for that. So the real crystal, if it exists, may have moments on Ce, and then a narrower gap or none, whatever the method's usual error."]}, "run_times": {"relaxation_and_ground_state": ["The learned potential PET-MAD, first guess at the structure, which DFT may not use (12 atoms): 20 s on 4 vCPUs (AMD EPYC).", "Our DFT code, r²SCAN+rVV10 single point, 2 runs (12 atoms, 48 k-points): 13 s and 23 s (spin-polarised) on 4 vCPUs (Intel Xeon).", "Our DFT code, r²SCAN+rVV10 single point (12 atoms, 192 k-points): 7 s on 16 vCPUs (Intel Xeon).", "Our DFT code, r²SCAN+rVV10 relaxation, 2 runs (12 atoms): 7 s (80 k-points, 7 steps) and 14 s (144 k-points, 2 steps) on 16 vCPUs.", "Our DFT code, r²SCAN+rVV10 single point with band energies (12 atoms, 96 k-points, bands at 100 k-points): 10 s on 16 vCPUs (Intel Xeon).", "Our DFT code, r²SCAN+rVV10 single point with band energies (12 atoms, 96 k-points, bands at 18 k-points): 21 s on 4 vCPUs (Intel Xeon).", "Our DFT code, r²SCAN+rVV10+SOC single point with band energies, 2 runs (12 atoms, 48 k-points): 14 s (with a search for the band edges over many further k-points) and 17 s (bands at 12 k-points) on 16 vCPUs (Intel Xeon).", "Together these used 24 vCPU-minutes."]}}